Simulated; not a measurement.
{"material": "CoGe", "structure_type": "space group C2/m", "space_group": "C2/m (12)", "method": "Plane-wave PAW DFT, on a perfect, fully ordered crystal. r²SCAN, PBEsol and RPBE each relaxed it at 0 K within its space group, and searched its primitive cell for a lower electronic or magnetic state. Each keeps its own lattice. The main method is r²SCAN, whose lattice and moments any further method takes, with no such search. Spin–orbit coupling is left out unless it's named. The linearised Boltzmann equation was solved with harmonic phonons and their couplings from density-functional perturbation theory. It leaves out thermal expansion, anharmonicity, defects, and scattering by other electrons or by spins. A mean resistivity is that of the mean conductivity. A mean free path is the Fermi surface's ρλ over the resistivity, unless it's weighted by the current.", "lab_check": "This method missed its lab check. At room temperature the main method differed from the measured phonon-limited resistivities of 10 compounds by a factor of 1.6 on average (7 too low). Studies of one compound can differ by 70%. It differed from 16 less certain values, most of which include defects' resistance, by a factor of 1.9 on average (15 too low).", "conventional_cell_by_method": {"r²SCAN": {"a_A": 11.6072, "b_A": 3.7146, "c_A": 4.8719, "beta_deg": 99.38}, "PBEsol": {"a_A": 11.5224, "b_A": 3.7145, "c_A": 4.8635, "beta_deg": 99.68}, "RPBE": {"a_A": 11.8222, "b_A": 3.7894, "c_A": 4.9626, "beta_deg": 99.42}}, "primitive_cell_in_r²SCAN": {"vectors_A": [[5.8036, -1.8573, 0.0], [5.8036, 1.8573, 0.0], [-0.7943, 0.0, 4.8067]], "fractional_sites": [["Co", 0.0, 0.0, 0.0], ["Co", 0.0, 0.0, 0.5], ["Co", 0.1955, 0.1955, 0.3254], ["Co", 0.8045, 0.8045, 0.6746], ["Ge", 0.1838, 0.1838, 0.8181], ["Ge", 0.8162, 0.8162, 0.1819], ["Ge", 0.431, 0.431, 0.7194], ["Ge", 0.569, 0.569, 0.2806]]}, "by_method": {"r²SCAN": {"resistivity_uohm_cm": {"295 K": {"xx, along a": 50.6, "yy, along b": 6.17, "zz": 36.1, "xz": 0.574, "mean": 14.3}, "373 K": {"xx, along a": 65.4, "yy, along b": 8.0, "zz": 47.0, "xz": 0.877, "mean": 18.6}, "673 K": {"xx, along a": 121.0, "yy, along b": 15.0, "zz": 89.1, "xz": 2.69, "mean": 34.9}}, "at_295_K": {"mean_free_path_nm": {"xx, along a": 6.49, "yy, along b": 9.81, "zz": 5.12}, "current_weighted_mean_free_path_nm": {"xx, along a": 7.6, "yy, along b": 11.0, "zz": 5.95}}, "on_the_0_K_Fermi_surface": {"electron_phonon_coupling": 0.275, "transport_coupling": {"xx, along a": 0.28, "yy, along b": 0.245, "zz": 0.335}, "log_mean_phonon_meV": 18.0, "squared_plasma_energy_eV2": {"xx, along a": 5.99, "yy, along b": 42.9, "zz": 10.1}}}, "PBEsol": {"resistivity_uohm_cm": {"295 K": {"xx, along a": 48.9, "yy, along b": 6.55, "zz": 40.6, "xz": 0.671, "mean": 15.2}, "373 K": {"xx, along a": 63.4, "yy, along b": 8.51, "zz": 52.8, "xz": 0.967, "mean": 19.7}, "673 K": {"xx, along a": 117.0, "yy, along b": 15.9, "zz": 99.6, "xz": 3.0, "mean": 36.8}}, "at_295_K": {"mean_free_path_nm": {"xx, along a": 5.7, "yy, along b": 9.12, "zz": 4.61}, "current_weighted_mean_free_path_nm": {"xx, along a": 7.23, "yy, along b": 10.3, "zz": 5.77}}, "on_the_0_K_Fermi_surface": {"electron_phonon_coupling": 0.291, "transport_coupling": {"xx, along a": 0.288, "yy, along b": 0.247, "zz": 0.345}, "log_mean_phonon_meV": 17.4, "squared_plasma_energy_eV2": {"xx, along a": 6.37, "yy, along b": 40.9, "zz": 9.03}}}, "RPBE": {"resistivity_uohm_cm": {"295 K": {"xx, along a": 57.5, "yy, along b": 7.33, "zz": 43.1, "xz": 1.88, "mean": 16.9}, "373 K": {"xx, along a": 74.1, "yy, along b": 9.49, "zz": 55.9, "xz": 2.57, "mean": 21.9}, "673 K": {"xx, along a": 138.0, "yy, along b": 17.8, "zz": 106.0, "xz": 5.98, "mean": 41.2}}, "at_295_K": {"mean_free_path_nm": {"xx, along a": 5.66, "yy, along b": 8.56, "zz": 4.45}, "current_weighted_mean_free_path_nm": {"xx, along a": 6.96, "yy, along b": 9.55, "zz": 5.38}}, "on_the_0_K_Fermi_surface": {"electron_phonon_coupling": 0.279, "transport_coupling": {"xx, along a": 0.281, "yy, along b": 0.244, "zz": 0.336}, "log_mean_phonon_meV": 16.7, "squared_plasma_energy_eV2": {"xx, along a": 5.35, "yy, along b": 36.5, "zz": 8.56}}}}, "mean_resistivity_at_295_K": {"range_across_methods_as_percent_of_their_mean": 17.0, "over_copper's_in_the_same_functional": {"r²SCAN": 8.63, "PBEsol": 9.36, "RPBE": 9.08}}, "convergence_in_r²SCAN_at_295_K": {"meshes": {"electrons": [16, 16, 12], "phonons": [4, 4, 3], "scattering": [16, 16, 12]}, "compared_with": "only a scattering mesh of half the divisions", "largest_change_of_the_resistivity_along_an_axis_percent": -0.4}, "run_times": ["r²SCAN relaxation of the crystal, with a search for lower electronic states, in the DFT code (8 atoms): 502 s on 32 vCPUs (Intel Xeon).", "PBEsol relaxation of the crystal, with a search for lower electronic states, in the DFT code (8 atoms): 308 s on 32 vCPUs (AMD EPYC 9755).", "RPBE relaxation of the crystal, with a search for lower electronic states, in the DFT code (8 atoms): 192 s on 32 vCPUs (AMD EPYC).", "r²SCAN phonons and phonon-limited resistivity, in the DFT code, 2 runs (8 atoms): 2,008 to 3,307 s each on one H100.", "phonons and phonon-limited resistivity in the DFT code, with no result as it passed its time limit, 3 runs: 43,204 s each on 32 vCPUs (AMD EPYC, Intel Xeon).", "PBEsol phonons and phonon-limited resistivity, in the DFT code, 2 runs (8 atoms): 1,726 to 2,992 s each on one H100.", "RPBE phonons and phonon-limited resistivity, in the DFT code, 2 runs (8 atoms): 2,405 to 4,414 s each on one H100."]}